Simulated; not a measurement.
{"reaction": "[Au(H₂O)₄]³⁺ + C₃H₃N₂⁻ ⇌ [Au(C₃H₄N₂)(OH)(H₂O)₂]²⁺ + H₂O", "what": "Binding of C₃H₃N₂⁻, to give Au(III) with 1 × imidazole, at a net charge of +2", "ligand": {"name": "imidazole", "as_a_neutral_molecule": "C₃H₄N₂", "SMILES_without_its_movable_protons,_and_with_its_donors_numbered": "c1c[n-:1]c[n:2]1"}, "about": "An equilibrium in water at 25 °C and infinite dilution, of the sort that decides what wet etches, cleans and polishes dissolve and keep in solution. A complex here has one central atom, and is given in its lowest form found, with whatever number of bound waters that has. Ions and ligands are crossed to fill series, so many of these species would really precipitate, polymerise or react further, or form too slowly to be seen, and none of that is considered.", "series": ["Binding of C₃H₃N₂⁻, to give M(III) with 1 × imidazole, at a net charge of +2", "Binding of L, with a charge of −1, to give Au(III) with 1 × L, at a net charge of +2", "Binding of C₃H₃N₂⁻, to give Au(III) with n × imidazole, at a net charge of +3 − n"], "method": {"solvent": "There are two models of the water, both inside a continuum. The fuller one gives each solute 12 explicit outer waters, beyond any that are bound to its centre. The other has no outer waters. The continuum has no hydrogen bonds, and hydrates small or highly charged ions too weakly, so without outer waters a reaction that neutralises charge is often too favourable by many powers of ten.", "structures": "The learned potential OrbMol-v2, with a cheap continuum and corrections from DFT, searched the number of bound waters, the donors, the protons' places, the shape and the conformation. The lowest forms were then relaxed in B3LYP-D4 by PySCF, in C-PCM water with SMD's radii, with def2-SVP on H to F, def2-TZVP on heavier atoms (less the main groups' f functions), and diffuse functions on N, chalcogens and halogens. They were ranked by their free energy in ωB97M-V, the main method, less 8 kJ/mol for each bound water, which is our estimate of its gain from outer waters. The lowest was given outer waters, as were any close second and any likely form with one or two more bound waters, which may last only among outer ones. The lowest of those was then taken, by that method and the potential's vibrations, or by DFT's own where those were in doubt. It's used in every method. The model with no outer waters uses the form from which that cluster was begun, which needn't be its own lowest. Except under its clusters, a species is described below as it is with no outer waters.", "outer_waters": "The learned potential searched about 250 arrangements of the outer waters on that form, and B3LYP-D4 relaxed the whole of the likeliest cluster in which the solute keeps its protons and ligands. Its vibrations are from one-sided differences of DFT's forces, less the potential's estimate of their anharmonic error. A solute X has the chemical potential of X(H₂O)₁₂, less that of (H₂O)₁₂ at a twelfth of the liquid's concentration. One minimum so stands for the liquid's many arrangements. Bound waters may come off as it relaxes, which leaves more than 12 outer ones, and those further ones are subtracted at water's own chemical potential. The solute's conformation isn't searched again among the waters, so it may keep an inner hydrogen bond that they would really open. A free ligand, or an ion with only water's ligands, usually has the mean of two or three independent searches. Any CCSD(T) value with outer waters is ωB97M-V's, plus what CCSD(T) changes in the reaction without them, in which each proton is for this counted as H₃O⁺ less H₂O. There is none if a species has another form among the waters.", "free_energies": "All methods share the terms for nuclear motion: a rigid rotor with B3LYP-D4's unscaled harmonic vibrations, from differences of its forces, with Grimme's free-rotor entropy for modes under about 100 cm⁻¹. Small imaginary wavenumbers, which waters' nearly free turns often give, count as real. The terms include the spin's multiplicity and the symmetry number, which for a complex and its clusters is that of its donors on the nearest ideal polyhedron, halved if it's chiral and its ligand isn't. A linear complex has the whole molecule's, if that is larger. Other forms, conformers and orbital degeneracy aren't counted. Solutes are at 1 mol/L, and water is the pure liquid.", "energies": "Final energies are single points by PySCF, in the def2-TZVPD basis with density fitting, in SMD's continuum of water at 25 °C, with SMD18's radii for Br and I and at least 2 Å for each metal. Elements past Kr have def2's scalar-relativistic core potentials, and there is no other relativity, no spin–orbit coupling and no counterpoise correction. The second continuum is C-PCM, with 1.2 times the van der Waals radii (1.32 Å for H, and at least 2.4 Å for metals) and no surface tensions. The values in a vacuum are on the same structures. There most ions with two or more negative charges don't bind their last electrons, which only the basis holds in. CCSD(T) is a composite estimate of its basis limit in a vacuum, with ωB97M-V's solvation energy added: Hartree–Fock in quadruple zeta, MP2's correlation extrapolated from triple and quadruple zeta (both by PySCF), and Psi4's DLPNO-CCSD(T) less its local MP2 in triple zeta, with its normal cut-offs, but for a tight one on pairs and looser ones on triples. The bases are jun-cc-pV(n+d)Z for H, B to F and Al to Cl, cc-pwCVnZ for the d block, and aug-cc-pwCVnZ less its highest diffuse shell for the heavier p block, with core potentials from Cu on. The d block's outer cores and the heavier p block's d shells are correlated, and other cores are frozen. On 14 small reactions of ours, the local approximation was 0.014 eV (0.6% of their mean size) from canonical CCSD(T) on average, and at most 0.04 eV (3%), and bound every complex a little too weakly.", "water": "With outer waters, a water molecule's chemical potential is the step from (H₂O)₁₂ to (H₂O)₁₃, by the means of about 16 searches of each. Without them, it's that of one molecule in the continuum, at 55.34 mol/L.", "properties": "Charges, spins and Wiberg's bond orders are of ωB97M-V's orbitals in SMD, in intrinsic atomic orbitals that are built on the free atoms' Hartree–Fock orbitals. The frontier levels are that calculation's too, where the lowest empty one is often a diffuse state, and the dipole is about the centre of mass.", "tests": "Of 464 species that were searched again with twice the starts, 13 came out over 14 kJ/mol lower with outer waters, which is 2.5 powers of ten in a constant, and 13 as much higher. The largest fall was 25 kJ/mol. Of 925 searches of outer waters on ions that had several, 1 ended over 25 kJ/mol above their middle one, or the lower of two. Such a stray is left out, but wouldn't be noticed in a complex with a ligand, which nearly always has only one. In 189 reactions with no outer waters, ωB97M-V/def2-QZVPPD was 2.9 kJ/mol from the main method on average (4.2% of their free energies' mean size). In 189 reactions with no outer waters, ωB97M-V by Psi4 was 0.9 kJ/mol from the main method on average (1.3% of their free energies' mean size).", "runs": "The runs below include those on rival forms, whose warnings needn't apply to the forms that are used."}, "results": [{"model": "with 12 outer waters", "equation": "[Au(H₂O)₄]³⁺ + C₃H₃N₂⁻ ⇌ [Au(C₃H₄N₂)(OH)(H₂O)₂]²⁺ + H₂O", "known_error": "Against 553 binding constants that were measured, or follow from measured constants, ωB97M-V's values with 12 outer waters were 2.5 powers of ten off on average (50% of their mean size), with a mean error of +1.8. The other methods' average misses were: PBE0-D3(BJ) 3.3, r²SCAN-D4 2.9, CCSD(T) 2.5 (on 131). Between like-charged cases that differ only in the ion or the ligand, the 2741 changes were off by 67% of their measured mean size, and 92% of the 1754 of a power of ten or more had the right sign. Within one oxidation state, the 2708 changes were off by 67% of their measured mean size, and 92% of the 1736 of a power of ten or more had the right sign. The check of ωB97M-V, whose marks were 2 powers of ten, 50% and 85%, was missed. For the 270 with a ligand that we class, like this one, as binding by one donor, the mean error was +0.3, with a standard deviation of 1.9. For the 51 with this case's charges, the mean error was +0.3, with a standard deviation of 2.1. For the 24 with this ligand, the mean error was +1.0, with a standard deviation of 1.2. Too few have this ion to give an error for those.", "scatter": "Independent searches of one solute's outer waters scatter by about 6 kJ/mol, which here is a standard deviation of about 1.3 in the value.", "log₁₀ K of binding": {"ωB97M-V": 31.3, "PBE0-D3(BJ)": 30.4, "r²SCAN-D4": 29.1, "CCSD(T)": 34.5}, "agreement": "The 4 methods agree in sign, and span 5.4, or 17% of ωB97M-V's value. They share the structures and the model of the water, whose errors aren't in that spread."}, {"model": "with no outer waters", "equation": "[Au(H₂O)₄]³⁺ + C₃H₃N₂⁻ ⇌ [Au(C₃H₄N₂)(OH)(H₂O)₂]²⁺ + H₂O", "known_error": "Against 553 binding constants that were measured, or follow from measured constants, ωB97M-V's values with no outer waters were 9.3 powers of ten off on average (185% of their mean size), with a mean error of +9.3. The other methods' average misses were: PBE0-D3(BJ) 10.0, r²SCAN-D4 10.1, LC-ωPBE-D3(BJ) 10.4, CCSD(T) 9.1 (on 188). Between like-charged cases that differ only in the ion or the ligand, the 2741 changes were off by 121% of their measured mean size, and 93% of the 1754 of a power of ten or more had the right sign. Within one oxidation state, the 2708 changes were off by 120% of their measured mean size, and 93% of the 1736 of a power of ten or more had the right sign. The check of ωB97M-V, whose marks were 2 powers of ten, 50% and 85%, was missed. For the 270 with a ligand that we class, like this one, as binding by one donor, the mean error was +6.9, with a standard deviation of 5.1. For the 51 with this case's charges, the mean error was +10.5, with a standard deviation of 5.4. For the 24 with this ligand, the mean error was +1.2, with a standard deviation of 1.1. Too few have this ion to give an error for those.", "log₁₀ K of binding": {"ωB97M-V": 54.5, "PBE0-D3(BJ)": 56.6, "r²SCAN-D4": 56.0, "LC-ωPBE-D3(BJ)": 57.1, "CCSD(T)": 57.8}, "agreement": "The 5 methods agree in sign, and span 3.3, or 6% of ωB97M-V's value. They share the structures and the model of the water, whose errors aren't in that spread.", "in_another_continuum": {"ωB97M-V in C-PCM": 72.6}}], "free_energy's_parts_kJ_per_mol": {"ωB97M-V energy in a vacuum": -1838.0, "ωB97M-V SMD solvation": 1520.1, "B3LYP-D4 nuclear motion, with spin and symmetry": 6.5, "total with no outer waters": -311.4, "ωB97M-V change to the model with outer waters": 133.0, "total with 12 outer waters": -178.4}, "species": [{"species": "[Au(H₂O)₄]³⁺", "spin": "singlet", "spins_tried": ["singlet"], "coordination_number": 4, "shape": "square planar", "bonds_to_the_centre": [{"donor": "H₂O", "B3LYP-D4_lengths_Å": [2.005, 2.006, 2.009, 2.01], "ωB97M-V_bond_orders": [0.42, 0.42, 0.41, 0.41]}], "ωB97M-V_charges_e": {"Au": 1.64, "H₂O, on average": 0.34}, "most_positive_proton": {"on": "O", "ωB97M-V_charge_e": 0.486, "B3LYP-D4_bond_length_Å": 0.983}, "ωB97M-V_levels_eV": {"highest filled": -14.018, "lowest empty": -3.319}, "ωB97M-V_dipole_D": 3.9, "ωB97M-V_SMD_solvation_energy_kJ_per_mol": -2178.4, "CCSD_T1_diagnostic": 0.0157, "B3LYP-D4_zero_point_energy_kJ_per_mol": 276.8, "B3LYP-D4_symmetric_stretch_of_the_bonds_to_the_centre_cm⁻¹": 516, "symmetry_number": 8, "searched": {"relaxations by the learned potential": 264, "constitutions ranked by DFT": 4, "forms that DFT began to relax": 7}, "its_clusters_with_outer_waters": [{"hydrogen_bonds_given_to_the_outer_waters": 8, "hydrogen_bonds_taken_from_them": 1, "ωB97M-V_charge_on_them_e": 1.13, "B3LYP-D4_bonds_to_the_centre_Å": {"H₂O": [1.992, 2.002, 2.002, 2.007]}, "ωB97M-V_chemical_potential_less_that_with_no_outer_waters_kJ_per_mol": -177.4}, {"hydrogen_bonds_given_to_the_outer_waters": 8, "hydrogen_bonds_taken_from_them": 0, "ωB97M-V_charge_on_them_e": 1.13, "B3LYP-D4_bonds_to_the_centre_Å": {"H₂O": [1.994, 1.999, 1.999, 2.001]}, "ωB97M-V_chemical_potential_less_that_with_no_outer_waters_kJ_per_mol": -181.1}, {"hydrogen_bonds_given_to_the_outer_waters": 8, "hydrogen_bonds_taken_from_them": 1, "ωB97M-V_charge_on_them_e": 1.11, "B3LYP-D4_bonds_to_the_centre_Å": {"H₂O": [1.993, 2.0, 2.009, 2.01]}, "ωB97M-V_chemical_potential_less_that_with_no_outer_waters_kJ_per_mol": -176.1}]}, {"species": "C₃H₃N₂⁻", "spin": "singlet", "ωB97M-V_most_negative_donor's_charge_e": -0.58, "ωB97M-V_levels_eV": {"highest filled": -7.769, "lowest empty": 1.489}, "ωB97M-V_dipole_D": 1.73, "ωB97M-V_SMD_solvation_energy_kJ_per_mol": -265.9, "CCSD_T1_diagnostic": 0.0125, "B3LYP-D4_zero_point_energy_kJ_per_mol": 152.1, "symmetry_number": 2, "searched": {"relaxations by the learned potential": 132, "constitutions ranked by DFT": 1, "forms that DFT began to relax": 1}, "its_clusters_with_outer_waters": [{"hydrogen_bonds_given_to_the_outer_waters": 0, "hydrogen_bonds_taken_from_them": 4, "ωB97M-V_charge_on_them_e": -0.36, "ωB97M-V_chemical_potential_less_that_with_no_outer_waters_kJ_per_mol": 6.2}, {"hydrogen_bonds_given_to_the_outer_waters": 0, "hydrogen_bonds_taken_from_them": 4, "ωB97M-V_charge_on_them_e": -0.37, "ωB97M-V_chemical_potential_less_that_with_no_outer_waters_kJ_per_mol": -1.5}, {"hydrogen_bonds_given_to_the_outer_waters": 0, "hydrogen_bonds_taken_from_them": 4, "ωB97M-V_charge_on_them_e": -0.36, "ωB97M-V_chemical_potential_less_that_with_no_outer_waters_kJ_per_mol": -8.1}]}, {"species": "[Au(C₃H₄N₂)(OH)(H₂O)₂]²⁺", "spin": "singlet", "spins_tried": ["singlet"], "coordination_number": 4, "shape": "square planar", "opposite_each_other": ["H₂O and OH", "H₂O and ring N of C₃H₄N₂"], "bonds_to_the_centre": [{"donor": "ring N of C₃H₄N₂", "B3LYP-D4_lengths_Å": [1.979], "ωB97M-V_bond_orders": [0.51]}, {"donor": "OH", "B3LYP-D4_lengths_Å": [1.942], "ωB97M-V_bond_orders": [0.62]}, {"donor": "H₂O", "B3LYP-D4_lengths_Å": [2.061, 2.08], "ωB97M-V_bond_orders": [0.29, 0.27]}], "ωB97M-V_charges_e": {"Au": 1.49, "C₃H₄N₂": 0.45, "H₂O, on average": 0.24, "OH": -0.42}, "the_ligands'_movable_protons_are_on": {"ring N": 1}, "most_positive_proton": {"on": "O", "ωB97M-V_charge_e": 0.466, "B3LYP-D4_bond_length_Å": 0.978}, "ωB97M-V_levels_eV": {"highest filled": -9.936, "lowest empty": -1.633}, "ωB97M-V_dipole_D": 5.89, "ωB97M-V_SMD_solvation_energy_kJ_per_mol": -893.4, "CCSD_T1_diagnostic": 0.0154, "B3LYP-D4_zero_point_energy_kJ_per_mol": 365.9, "symmetry_number": 1, "searched": {"relaxations by the learned potential": 176, "constitutions ranked by DFT": 6, "forms that DFT began to relax": 7}, "B3LYP-D4_harmonic_wavenumbers_cm⁻¹": "26 60 88 118 134 166 193 206 235 259 277 300 450 471 618 625 637 671 688 702 746 844 865 895 901 924 976 1074 1080 1101 1147 1230 1295 1376 1469 1553 1583 1594 1601 3286 3297 3303 3578 3660 3670 3731 3734 3740", "B3LYP-D4_atoms_Å": "Au 0.000 0.000 0.000; C 0.936 -2.631 3.052; C 0.043 -1.878 2.341; N 0.758 -1.248 1.336; C 2.044 -1.604 1.425; N 2.166 -2.440 2.460; H 0.801 -3.278 3.914; H -1.027 -1.741 2.466; H 2.851 -1.274 0.776; O -0.739 1.319 -1.401; O 0.597 -1.121 -1.469; O -0.629 1.249 1.539; H 0.619 -2.044 -1.158; H -1.606 1.696 -1.149; H -1.604 1.300 1.595; H -0.860 0.899 -2.276; H 3.045 -2.864 2.759; H -0.312 2.166 1.424", "its_clusters_with_outer_waters": [{"hydrogen_bonds_given_to_the_outer_waters": 5, "hydrogen_bonds_taken_from_them": 1, "ωB97M-V_charge_on_them_e": 0.58, "B3LYP-D4_bonds_to_the_centre_Å": {"ring N of C₃H₄N₂": [2.0], "OH": [1.965], "H₂O": [2.02, 2.04]}, "ωB97M-V_chemical_potential_less_that_with_no_outer_waters_kJ_per_mol": -55.4}], "the_first_cluster's_B3LYP-D4_atoms_Å": "Au 0.000 0.000 0.000; C 2.493 -0.586 3.284; C 1.993 0.185 2.271; N 1.064 -0.583 1.590; C 0.997 -1.784 2.167; N 1.854 -1.804 3.194; H 3.240 -0.377 4.044; H 2.223 1.206 1.983; H 0.361 -2.610 1.861; O -1.033 0.612 -1.624; O 0.210 -1.823 -0.703; O -0.159 1.852 0.840; H -0.230 -1.855 -1.578; H -1.952 1.099 -1.396; H -1.122 2.061 1.105; H -1.199 -0.155 -2.273; H 2.001 -2.603 3.812; H 0.166 2.611 0.222; O -2.602 2.377 1.477; H -2.928 1.801 2.213; H -2.727 3.321 1.747; O -3.136 1.846 -1.127; H -2.997 2.706 -1.597; H -3.064 2.060 -0.162; O 0.641 3.794 -0.617; H 0.506 3.512 -1.551; H -0.044 4.492 -0.474; O -2.853 5.038 1.957; H -3.792 5.356 1.922; H -2.486 5.383 2.786; O 0.115 -0.824 -5.421; H 0.141 0.160 -5.546; H -0.284 -1.175 -6.232; O -0.151 2.823 -3.119; H -0.357 1.980 -2.661; H -0.987 3.339 -3.034; O -2.468 4.174 -2.408; H -3.093 4.678 -2.951; H -2.166 4.785 -1.689; O 0.180 1.894 -5.678; H 1.031 2.216 -6.012; H 0.090 2.287 -4.773; O -5.437 5.879 1.817; H -5.598 6.441 1.042; H -6.059 5.141 1.715; O -3.424 0.701 3.470; H -2.680 0.165 3.791; H -4.072 0.050 3.155; O -1.191 -1.432 -3.171; H -2.065 -1.798 -3.377; H -0.745 -1.238 -4.045; O -1.438 5.578 -0.307; H -1.948 5.450 0.533; H -1.273 6.531 -0.378"}], "run_times": ["a search by a learned potential (OrbMol-v2, with a cheap continuum), with single points by B3LYP-D4 in C-PCM water in PySCF, 3 runs (3 to 13 atoms): 18 to 87 s each on 8 vCPUs (AMD EPYC, Intel Xeon).", "relaxation of the likeliest forms by B3LYP-D4 in C-PCM water, in PySCF, 3 runs (3 to 13 atoms): 17 to 356 s each on 4 vCPUs (AMD EPYC).", "a search by a learned potential (OrbMol-v2, with a cheap continuum), with single points and forces by B3LYP-D4 in C-PCM water in PySCF, 2 runs (16 to 18 atoms): 75 to 246 s each on 8 vCPUs (Intel Xeon).", "relaxation of the likeliest forms by B3LYP-D4 in C-PCM water, in PySCF, 2 runs (16 to 18 atoms): 182 to 816 s each on 8 vCPUs (AMD EPYC).", "vibrations by B3LYP-D4 in C-PCM water, in PySCF, 3 runs (3 to 13 atoms): 5 to 308 s each on 4 vCPUs (AMD EPYC).", "def2-TZVPD single points in PySCF, in four functionals in SMD water, and in ωB97M-V also in C-PCM and a vacuum, 9 runs (3 to 18 atoms): 11 to 792 s each on 4 vCPUs (AMD EPYC, Intel Xeon).", "a search of outer waters by a learned potential (OrbMol-v2, with a cheap continuum), 7 runs (44 to 54 atoms): 441 to 952 s each on 32 vCPUs (AMD EPYC, Intel Xeon).", "relaxation with outer waters by B3LYP-D4 in C-PCM water, in PySCF, 7 runs (44 to 54 atoms): 346 to 935 s each on 16 vCPUs (AMD EPYC, Intel Xeon).", "vibrations with outer waters by B3LYP-D4 in C-PCM water, in PySCF, 11 runs (44 to 54 atoms): 932 to 2,685 s each on 32 vCPUs (AMD EPYC, Intel Xeon).", "def2-TZVPD single points in PySCF, in three functionals in SMD water, 7 runs (44 to 54 atoms): 520 to 1,523 s each on 16 vCPUs (AMD EPYC).", "vibrations by B3LYP-D4 in C-PCM water, in PySCF (18 atoms): 329 s on 16 vCPUs (AMD EPYC)."]}